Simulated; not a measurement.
{"formula": "NaBa6", "space_group": "P-1", "property": "magnetic ground state among collinear orders", "method": {"name": "r²SCAN", "program": "dft", "known_error": "On metals with no moment on V to Ni or in an f shell in our tests, it told rightly whether a magnet has a net moment or is an antiferromagnet in 4 of 7, gave moments to 7 of 18 that have no magnetic order, and made weak magnets' moments several times too large. Its competing phases and elements may have used any of our builds. Put on one zero, their energies agreed within 0.13 meV per atom in nine of ten, but about one magnetic run in fifty ended in another state."}, "notes": ["The moments are spins alone, and a site's is that within a sphere whose radius is about 0.4 of its atom's shortest bond.", "A label such as Ba2 counts that element's sites, in the structure's order.", "The polarisation is averaged over about 0.1 eV."], "caution": "Some of these results are doubtful; see the notes after them.", "values": {"magnetic_order": "ferromagnetic", "kind_of_order_is_decided_in_this_method": false, "net_moment_μB_per_formula_unit": 0.73, "magnetisation_T": 0.019, "site_moments_μB": {"Ba2": 0.05, "Ba1": 0.12}, "spin_polarisation_at_fermi_level_percent": 19, "list_of_orders": [{"order": "parallel spins", "energy_meV_per_magnetic_atom": -79}, {"order": "weak moments", "energy_meV_per_magnetic_atom": -45}, {"order": "no moments", "energy_meV_per_magnetic_atom": 0}]}, "structure": {"cell": {"a": 4.442, "b": 10.719, "c": 10.868, "alpha": 116.4, "beta": 100.96, "gamma": 95.59}, "sites": [["Na", "1a", 0, 0, 0], ["Ba", "2i", 0.1534, 0.5804, 0.8563], ["Ba", "2i", 0.2301, 0.1348, 0.7233], ["Ba", "2i", 0.4849, 0.7187, 0.5628]], "relaxed_in": "r²SCAN", "starting_structure": "a calculated one from the Alexandria database"}, "ground_state": {"method": "r²SCAN", "program": "dft", "energy_above_hull_meV_per_atom": 20}, "notes_on_the_results": {"notes": ["By their coarse meshes of k-points, the list's energies can be several meV off.", "The crystal's relaxation began in space group R-3 with 7 atoms in the primitive cell, and didn't keep that symmetry.", "The magnetic order is undecided, since a rougher run with opposed spins, which are slight within the atomic spheres, ended near or below parallel spins and wasn't followed up. The values are for the lowest of the other states. DFT often gives a metal weak moments that the real one lacks, so this one's may not be real.", "No state is clearly lower than this one, of those found from seven collinear starts. The list's distances and energies, per magnetic atom, are from rougher runs with fewer k-points, on the structure relaxed from parallel spins. With the two compared states relaxed and with the full k-points, the best other state lies 55 meV per magnetic atom higher. The list leaves out further states, from −38 up. One rougher run, whose opposed spins are slight within the atomic spheres, ended level with parallel spins, and isn't counted among the other states. So parallel spins may lead by less or not at all. The atoms that count as magnetic here are 1/3 of the Ba."]}}